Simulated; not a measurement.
{"formula": "RbAgIrF6", "space_group": "C2", "property": "relaxed structure and formation energy", "method": {"name": "r²SCAN", "program": "Our DFT code, and our DFT code for spin–orbit coupling, in r²SCAN's locally collinear form", "known_error": "On oxides and halides in our tests, it missed measured formation enthalpies by 0.07 eV per atom and volumes by 1% on average. Its competing phases and elements may have used any of our builds. Put on one zero, their energies agreed within 0.13 meV per atom in nine of ten, but about one magnetic run in fifty ended in another state."}, "notes": ["A learned potential took the relaxation's first steps, and DFT finished it. No distortion of lower symmetry was looked for, except any that an order of spins or orbitals brings, so the crystal may be unstable against one.", "The values with spin–orbit coupling rest on a further run, with no atom moved and the spins started along c. All the others leave it out. In our tests on six compounds, our DFT code and VASP differed by 0.01 eV per atom on average in the coupling's effect on the formation energy.", "The hull is built from a list of measured and predicted phases of these elements, in the same method. Most of those were relaxed by a learned potential and then loosely by DFT, which in a few left the potential's cell as it was.", "In our tests the cohesive energies of 22 transition metals missed by 0.4 eV per atom on average, and a compound carries its elements' errors in proportion.", "A label such as F1 counts that element's sites, in the structure's order.", "The formation energy is relative to bcc Rb, fcc Ag, fcc Ir and F₂ molecules.", "Our list of phases has no other structure of this formula, so none was compared.", "The magnetic orders were compared without spin–orbit coupling, which is strong on Ir, and can change which is lowest.", "r²SCAN can choose the wrong magnetic order, or give one to a crystal that really has none."], "caution": "Some of these results are doubtful; see the notes after them.", "values": {"formation_energy_eV_per_atom": -1.934, "energy_above_hull_meV_per_atom": 27, "cohesive_energy_eV_per_atom": 3.71, "band_gap_eV": 0.54, "gap_is_direct": false, "least_direct_gap_eV": 0.56, "density_g_per_cm3": 4.78, "volume_Å3_per_atom": 19.28, "magnetic_order": "ferromagnetic", "kind_of_order_is_decided_in_this_method": true, "net_moment_μB_per_formula_unit": 1.0, "formation_energy_with_spin_orbit_eV_per_atom": -1.967, "band_gap_with_spin_orbit_eV": 0.74, "dimensions_of_bonding": 3, "is_polar": true, "nearest_neighbours_Å": {"Ir–F": 1.93, "Ag–F": 2.4, "Rb–F": 2.78}, "neighbours": {"Rb": "6 F (2 at 2.78, 2 at 2.82 and 2 at 2.83 Å) [RbF₆ octahedron, angles 83 to 105°]", "Ag": "6 F (2 at 2.40, 2 at 2.47 and 2 at 2.49 Å)", "Ir": "6 F (4 at 1.93 and 2 at 1.98 Å) [IrF₆ octahedron, angles 86 to 93°]", "F1": "1 Ir at 1.93 Å, 1 Ag at 2.49 Å (Ir–F–Ag 104°) and 1 Rb at 2.83 Å", "F2": "1 Ir at 1.93 Å, 1 Ag at 2.47 Å (Ir–F–Ag 103°) and 1 Rb at 2.82 Å", "F3": "1 Ir at 1.98 Å, 1 Ag at 2.40 Å (Ir–F–Ag 104°) and 1 Rb at 2.78 Å"}, "shortest_distances_of_other_pairs_Å": {"Ag–Ir": 3.46}, "lowest_mixture_of_other_formulas": [{"formula": "Ag2IrF6", "space_group": "P4_2/mnm", "share_of_atoms": 0.5, "formation_energy_eV_per_atom": -1.488, "structure_is_from": "OQMD"}, {"formula": "Rb2IrF6", "space_group": "P-3m1", "share_of_atoms": 0.5, "formation_energy_eV_per_atom": -2.434, "structure_is_from": "the Materials Project"}], "energy_above_that_mixture_meV_per_atom": 27}, "structure": {"cell": {"a": 6.161, "b": 10.171, "c": 5.539, "beta": 90.59}, "sites": [["Rb", "2a", 0, 0, 0], ["Ag", "2b", 0, 0.6812, 0.5], ["Ir", "2b", 0, 0.3367, 0.5], ["F", "4c", 0.1346, 0.4744, 0.6891], ["F", "4c", 0.1413, 0.203, 0.692], ["F", "4c", 0.2368, 0.8337, 0.7032]], "relaxed_in": "r²SCAN", "before_relaxation": {"source": "a calculated one from the Alexandria database", "space_group": "P312", "cell": {"a": 6.146, "c": 5.454}, "sites": [["Rb", "1a", 0, 0, 0], ["Ag", "1d", "1/3", "2/3", 0.5], ["Ir", "1f", "2/3", "1/3", 0.5], ["F", "6l", 0.4011, 0.0605, 0.6973]]}}, "notes_on_the_results": {"notes": ["The crystal's relaxation began in space group P312 with 9 atoms in the primitive cell, and didn't keep that symmetry.", "Through its 6 F, Ag shares edges with 3 Ir. Through its 6 F, Ir shares edges with 3 Ag. That count leaves out Rb.", "The band gap is indirect, from a point near k = (0.54, 0, −0.39) to Γ. Both edges of the gap belong to the minority spin. The least direct gap within one spin lies at a point near k = (0.48, 0, 0.43). Here k is in the reciprocal axes of the conventional cell.", "Without a U, the gap in r²SCAN of a compound with moments on an open d shell can be several times too narrow.", "Spin–orbit coupling takes its largest spin moment from 0.51 to 0.03 μB.", "The two runs' gaps are 0.77 eV with the coupling and 0.57 eV without it, and the gap that is given adds that change to the ground state's own. The spins' common axis was held where it started, and another may be lower in energy.", "With spin–orbit coupling, Ir's spin density can point many ways within each atom, and r²SCAN has no unique form for that. The run with it takes the locally collinear form, which follows the spin's direction at each point. The gap and Ir's spin can depend strongly on that choice, and on the code. The projected form, which is our DFT code's default and takes only the spin along one axis, tends to give narrower gaps, and the multicollinear form wider ones. None is known to be the most accurate. We haven't tested this form's energies or densities of states against another code."]}, "run_times": {"relaxation_and_ground_state": ["The learned potential PET-MAD, first guess at the structure, which DFT may not use (9 atoms): 13 s on 4 vCPUs (AMD EPYC).", "Our DFT code, r²SCAN single point, 6 runs (spin-polarised): from 14 s (9 atoms, 80 k-points, light settings) to 65 s (9 atoms, 252 k-points) on 4 vCPUs, summing to 3.8 min.", "Our DFT code, r²SCAN relaxation (9 atoms, 5×5×5 k-mesh, spin-polarised, 6 steps): 26 s on 16 vCPUs (AMD EPYC).", "Our DFT code, r²SCAN single point, 2 runs (light settings): 7 s (9 atoms, 80 k-points) and 64 s (18 atoms, 40 k-points, spin-polarised) on 4 vCPUs.", "Our DFT code, r²SCAN single point, 6 runs (spin-polarised): from 7 s (18 atoms, 48 k-points, light settings) to 53 s (18 atoms, 144 k-points) on 16 vCPUs, summing to 2.6 min.", "Our DFT code, r²SCAN relaxation, 2 runs (18 atoms, spin-polarised): 80 s (72 k-points, 10 steps) and 6.0 min (144 k-points, 18 steps) on 16 vCPUs (Intel Xeon).", "Our DFT code, r²SCAN single point with band energies, 2 runs (9 atoms, 240 k-points, spin-polarised): 14 s (bands at 41 k-points) and 30 s (bands at 214 k-points) on 16 vCPUs (AMD EPYC).", "Our DFT code, r²SCAN single point with band energies (9 atoms, 72 k-points, bands at 18 k-points, spin-polarised): 69 s on 4 vCPUs (Intel Xeon).", "Our DFT code, r²SCAN+SOC single point with band energies (9 atoms, 72 k-points, bands at 18 k-points, with a search for the band edges over many further k-points): 3.5 min on 4 vCPUs (Intel Xeon).", "Together these used 3.6 vCPU-hours."]}}